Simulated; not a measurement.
{"formula": "BaMg3Ga2", "space_group": "Immm", "property": "Bader charges", "method": {"name": "r²SCAN, with Bader's analysis of the density", "program": "our DFT code", "known_error": "In our tests on over 100 crystals, our DFT code's and VASP's mean charges of an element differed by 0.01 e in the median, and by about 0.3 e at most, in perchlorates, where our DFT code's match a calculation with all the electrons."}, "notes": ["Sites are numbered by element in the order of the structure's list, and are given only where an element's atoms differ by 0.05 e or more.", "A Bader charge is not an oxidation state: in a salt it's usually smaller, and in an alloy it also counts how the atoms share the space.", "Our own script averages the atoms' charges, and gives any maximum of the density on a bond between two like atoms of a non-metal or metalloid to those atoms.", "Electrons between the atoms, as in an electride, count as an atom's unless the density has a maximum there."], "values": {"mean_charges_e": {"Ba": 1.11, "Mg": 1.37, "Ga": -2.61}, "charges_of_unlike_sites_e": {"Ga1": -2.02, "Ga2": -3.19}, "mean_basin_volumes_Å3": {"Ba": 30.2, "Mg": 8.8, "Ga": 45.6}}, "structure": {"cell": {"a": 4.448, "b": 7.901, "c": 16.824}, "sites": [["Ba", "4i", 0, 0, 0.3956], ["Mg", "4j", 0.5, 0, 0.0822], ["Mg", "8l", 0, 0.186, 0.184], ["Ga", "4g", 0, 0.1804, 0], ["Ga", "4j", 0.5, 0, 0.2423]], "relaxed_in": "r²SCAN", "starting_structure": "a calculated one from the Alexandria database"}, "ground_state": {"method": "r²SCAN", "program": "our DFT code", "energy_above_hull_meV_per_atom": 24, "magnetic_order": "none"}, "notes_on_the_results": {"notes": ["The remaining notes are on the crystal's structure and ground state.", "Another structure of this formula, one from Alexandria in space group C2/m, lies 15 meV per atom below the crystal."]}, "run_times": {"this_property": ["Our DFT code, r²SCAN single point with Bader charges (12 atoms, 384 k-points): 14 s on 16 vCPUs (AMD EPYC)."]}}